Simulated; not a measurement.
{"formula": "KB3O5", "space_group": "P2_1/c", "property": "an error bar on a formation energy", "method": {"name": "BEEF-vdW's ensemble, starting from the crystal as relaxed in r²SCAN", "program": "VASP 6.6.1", "settings": {"compare": "elements"}, "run_in": "BEEF-vdW", "as_run": ["Energies in BEEF-vdW, by VASP. Each spread is one standard deviation over its ensemble of functionals, with the structures and densities held.", "The crystal was relaxed again in BEEF-vdW, and its volume grew by 4.6%."], "by_quantity": ["formation energy: BEEF-vdW, with its ensemble's spread"], "in_general": "The crystal, its elements and competing phases are relaxed in BEEF-vdW, which has an ensemble of variants (Wellendorff et al., 2012). All variants are GGAs with the same dispersion, so their spread misses shared errors. Of our 124 nonmagnetic compounds, 65% had a measured enthalpy within one spread. BEEF-vdW's formation enthalpies averaged 0.18 eV per atom too shallow for insulators, 0.12 for carbides, nitrides and borides, and about right for intermetallics. VASP gives the energies, their parts, forces and stresses, and ASE makes the ensemble's members from the parts. Our own scripts step the structures to their minima, take differences between phases, and work out the members' spread and shares."}, "notes": ["Energies in BEEF-vdW, by VASP. Each spread is one standard deviation over its ensemble of functionals, with the structures and densities held.", "It wasn't set against any competing phase."], "values": {"formation_energy_in_BEEF-vdW_in_eV_per_atom": -2.412, "spread_of_the_formation_energy_over_BEEF-vdW's_ensemble_in_eV_per_atom": 0.216}, "structure": {"cell": {"a": 9.299, "b": 6.649, "c": 21.12, "beta": 94.39}, "sites": [["K", "4e", 0.0684, 0.0474, 0.2623], ["K", "4e", 0.2321, 0.6964, 0.5375], ["K", "4e", 0.4023, 0.6873, 0.3829], ["B", "4e", 0.0172, 0.2023, 0.1119], ["B", "4e", 0.1048, 0.1418, 0.9003], ["B", "4e", 0.1478, 0.004, 0.421], ["B", "4e", 0.2017, 0.0741, 0.6671], ["B", "4e", 0.2583, 0.2402, 0.5711], ["B", "4e", 0.3315, 0.2488, 0.9636], ["B", "4e", 0.3536, 0.703, 0.2162], ["B", "4e", 0.4158, 0.0164, 0.2793], ["B", "4e", 0.4858, 0.2158, 0.3719], ["O", "4e", 0.017, 0.004, 0.8695], ["O", "4e", 0.0618, 0.1564, 0.393], ["O", "4e", 0.0817, 0.1928, 0.6688], ["O", "4e", 0.1135, 0.6933, 0.9133], ["O", "4e", 0.1208, 0.1911, 0.0626], ["O", "4e", 0.2213, 0.9206, 0.7086], ["O", "4e", 0.2294, 0.0961, 0.9346], ["O", "4e", 0.2703, 0.047, 0.4575], ["O", "4e", 0.3007, 0.1173, 0.6226], ["O", "4e", 0.3219, 0.8702, 0.2579], ["O", "4e", 0.3612, 0.2086, 0.0314], ["O", "4e", 0.3825, 0.1, 0.3373], ["O", "4e", 0.3932, 0.7231, 0.6545], ["O", "4e", 0.4661, 0.2286, 0.9325], ["O", "4e", 0.4676, 0.5778, 0.2493]], "relaxed_in": "r²SCAN", "starting_structure": "one from the Crystallography Open Database (Filatov et al., 2004), in which we moved two misplaced O atoms to complete its borate groups"}, "notes_on_the_results": {"notes": ["The crystal was relaxed again in BEEF-vdW, and its volume grew by 4.6%.", "Formation energy: −2.412 eV per atom, with a spread of 0.216, from bcc K (space group Im-3m), α-rhombohedral B (space group R-3m) and O₂ molecules."], "on_the_method": {"uncertainty_of_the_calculation": {"formation energy": "0.22 eV per atom"}}}, "run_times": {"this_calculation": ["VASP, BEEF-vdW single point, 2 runs (108 atoms): 11 min (6 k-points, light settings) and 25 min (18 k-points) on 32 vCPUs (AMD EPYC).", "The learned potential PET-OMat, finite-difference Hessian to precondition DFT's relaxation (108 atoms): 79 s on 4 vCPUs (AMD EPYC).", "VASP, BEEF-vdW relaxation (108 atoms, 6 k-points, 7 steps): 82 min on 32 vCPUs (AMD EPYC).", "VASP, BEEF-vdW single point with its error ensemble (108 atoms, 18 k-points): 27 min on 32 vCPUs (AMD EPYC).", "VASP, BEEF-vdW single point with its error ensemble, 3 runs: from 21 s (1 atom, 12×12×12 k-mesh) to 4.4 min (2 atoms, 1 k-point, spin-polarised) on 16 vCPUs, summing to 5.3 min.", "Together these used 79 vCPU-hours."]}}